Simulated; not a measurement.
{"formula": "Rb8CmO6", "space_group": "P-1", "property": "magnetic ground state among collinear orders", "method": {"name": "r²SCAN+rVV10", "program": "dft", "known_error": "On compounds of Ce, Yb and the actinides in our tests, it told rightly whether a magnet has a net moment or is an antiferromagnet in 29 of 41, and gave moments to 30 of 43 that have no magnetic order."}, "notes": ["The moments are spins alone, and a site's is that within a sphere whose radius is about 0.4 of its atom's shortest bond.", "A label such as O2 counts that element's sites, in the structure's order.", "The values with spin–orbit coupling rest on a further run, with no atom moved and the spins started along c. All the others leave it out.", "Nearly all the compounds of Cm from which the hull is built are copies of like elements' compounds, so a missing competing phase is likelier than usual.", "A partly filled 5f shell has several states in r²SCAN, and a calculation can end in one that is up to 0.1 eV per atom above the lowest, with another gap and another ranking of the magnetic orders. An order of the 5f electrons can distort a crystal far more here than it really does: in our tests it strained a cubic one by 3.5%.", "The moments on curium are the spins alone, without the orbital moment, which opposes the spin and is usually as large or larger. The real moments on curium, and their order, may be quite different, or they may vanish.", "r²SCAN puts the filled 5f levels of curium too high and the empty ones too low, so the real gap may be much wider than r²SCAN's, as it was by 1.5 to 2 eV in our tests of three dioxides.", "With spin–orbit coupling a gap in r²SCAN+rVV10 is usually too narrow, so it needn't be nearer the real one than the gap without."], "caution": "Some of these results are doubtful; see the notes after them.", "structure": {"cell": {"a": 7.049, "b": 7.172, "c": 8.497, "alpha": 65.26, "beta": 66.01, "gamma": 60.7}, "sites": [["Rb", "2i", 0.0875, 0.7611, 0.6646], ["Rb", "2i", 0.2515, 0.5144, 0.3437], ["Rb", "2i", 0.3269, 0.3569, 0.9933], ["Rb", "2i", 0.4809, 0.0961, 0.6814], ["Cm", "1a", 0, 0, 0], ["O", "2i", 0.0662, 0.3398, 0.8063], ["O", "2i", 0.209, 0.9386, 0.1577], ["O", "2i", 0.3293, 0.7879, 0.8057]], "relaxed_in": "r²SCAN+rVV10", "starting_structure": "a guess, made by putting other elements into another crystal's structure, with its cell estimated from like compounds, by learned potentials and a fit to DFT's volumes"}, "values": {"magnetic_order": "ferromagnetic", "kind_of_order_is_decided_in_this_method": false, "net_moment_μB_per_formula_unit": 6.0, "magnetisation_T": 0.21, "site_moments_μB": {"Cm": 5.67, "O2": -0.17}, "with_spin_orbit": {"sizes_of_spin_moments_μB": {"Cm": 5.46, "O": {"from": 0.0, "to": 0.15}}, "net_spin_moment_μB_per_formula_unit": 5.87}, "without_it_on_the_same_k_points": {"sizes_of_spin_moments_μB": {"Cm": 5.67, "O": {"from": 0.0, "to": 0.17}}, "net_spin_moment_μB_per_formula_unit": 6.0}, "list_of_orders_from_another_structure_or_filling": [{"order": "parallel spins", "energy_meV_per_magnetic_atom": 0}, {"order": "spins opposed in none of the Cm–Cm pairs at 7.05 Å, none at 7.18 Å and all at 8.50 Å", "energy_meV_per_magnetic_atom": 0.1}, {"order": "spins opposed in none of the Cm–Cm pairs at 7.05 Å, all at 7.18 Å and all at 8.50 Å", "energy_meV_per_magnetic_atom": 0.8}, {"order": "spins opposed in all of the Cm–Cm pairs at 7.05 Å, half at 7.18 Å and none at 8.50 Å", "energy_meV_per_magnetic_atom": 1.1}]}, "ground_state": {"method": "r²SCAN+rVV10", "program": "dft", "energy_above_hull_meV_per_atom": 66}, "notes_on_the_results": {"notes": ["By their coarse meshes of k-points, the list's energies can be several meV off.", "The runs in the list of orders had another structure, spin state or filling of the orbitals than the ground state, so their energies don't measure the coupling of its spins.", "The crystal's relaxation began in space group R-3 with 15 atoms in the primitive cell, and didn't keep that symmetry.", "The crystal's strongest bonds, judged by their lengths, formed layers before its relaxation, and now form a three-dimensional network.", "The magnetic order is undecided, since the lowest states are too close to rank with confidence. One of them has opposed spins and no net moment, and the values are for another. The spins lie 7.0 Å or more apart and hardly couple, so they would be paramagnetic at all but the lowest temperatures.", "This is the lowest state found from 11 collinear starts. The list's distances and energies, per Cm, are from rougher runs with fewer k-points, on one structure close to the final one. With the two compared states relaxed and with the full k-points, the best other state lies 0.1 meV per Cm higher. In the rougher runs, an opposed order at +1.1 meV per Cm has a gap in r²SCAN+rVV10 that is 0.07 eV wider than parallel spins'.", "The starting structure's symmetry leaves electrons in a partly filled degenerate level, so strains that split it were tried too, and led to this state.", "Parallel spins gain 171 meV per Cm on leaving the crystal's symmetry, under which the electrons share a degenerate level's orbitals equally. That comes from filling some of those orbitals rather than others, together with the distortion, and mostly from the filling if the atoms hardly move.", "Spin–orbit coupling, which the search of orders leaves out, splits an f shell's levels by itself, so the real crystal may gain nothing by distorting."]}}